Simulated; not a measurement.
{"formula": "Ca2GaTaO6", "space_group": "P2_1/c", "property": "Seebeck coefficient against doping and temperature", "of": {"carriers": "electrons"}, "method": {"name": "Boltzmann equation at a constant relaxation time, on HSE06's bands with spin–orbit coupling, as our own script fitted them to its levels and r²SCAN's", "program": "The DFT code and BoltzTraP2 26.3.1", "known_error": "In our only tests with gaps over 1 eV in r²SCAN, on three oxides and TiCoSb, whose gaps reach 2.2 eV, it fell short of all 14 measured coefficients, typically by a third."}, "notes": ["BoltzTraP2 interpolated the bands from 175 k-points that symmetry leaves distinct, and misses further points near the edges by about 3 meV.", "Each mass is that of one parabolic band with as many electrons and the same conductivity or Seebeck coefficient.", "The values without an axis are for grains of all orientations side by side. In so low a symmetry the axes are the conductivity's principal ones, which are found anew at each doping and temperature.", "While one sign of carrier conducts, the coefficient depends on how the relaxation time changes with energy, and not on its length. The second set of values has scattering in proportion to the density of states, which in doped crystals missed measurements by more, nearly always falling short, and sometimes had the wrong sign.", "Doping only moves the Fermi level in the static crystal's bands, which is crude at 10²¹ per cm³. Phonon drag and polarons are left out, and whether the crystal can be so doped or so heated isn't calculated.", "The remaining notes are on the crystal's structure and ground state.", "In a wide-gap oxide of Ti, V, Nb, Ta, Mo or W, the gap in r²SCAN is typically 0 to 15% below the measured edge of absorption, by our tests."], "caution": "Some of these results are doubtful; see the notes after them.", "structure": {"cell": {"a": 5.404, "b": 5.514, "c": 9.388, "beta": 124.96}, "sites": [["Ca", "4e", 0.2383, 0.045, 0.7486], ["Ga", "2a", 0, 0, 0], ["Ta", "2d", 0.5, 0, 0.5], ["O", "4e", 0.1639, 0.2073, 0.4573], ["O", "4e", 0.2494, 0.7086, 0.4555], ["O", "4e", 0.3332, 0.023, 0.2498]], "relaxed_in": "r²SCAN", "starting_structure": "a guess, made by putting other elements into a known structure and scaling its cell"}, "values": {"net_doping_per_cm3": [1e+18, 1e+19, 1e+20, 1e+21], "seebeck_coefficient_microvolt_per_K": {"300 K": [-596, -399, -216, -100], "600 K": [-732, -534, -340, -166], "900 K": [-793, -595, -397, -207]}, "seebeck_coefficient_with_scattering_by_density_of_states_microvolt_per_K": {"300 K": [-512, -315, -130, 6], "600 K": [-631, -432, -237, -62], "900 K": [-703, -505, -307, -118]}, "seebeck_coefficient_by_axis_microvolt_per_K": {"best conducting": {"300 K": [-605, -408, -225, -103], "600 K": [-733, -535, -340, -162], "900 K": [-788, -589, -392, -199]}, "second": {"300 K": [-589, -392, -210, -105], "600 K": [-739, -541, -347, -179], "900 K": [-804, -606, -409, -220]}, "third": {"300 K": [-588, -392, -207, -88], "600 K": [-722, -524, -330, -159], "900 K": [-788, -590, -392, -204]}}, "conductivity_over_relaxation_time_1e18_per_ohm_m_s": {"300 K": [0.018, 0.18, 1.6, 10], "600 K": [0.0096, 0.095, 0.92, 7.3], "900 K": [0.0059, 0.059, 0.58, 5.1]}, "conductivity_over_relaxation_time_by_axis_1e18_per_ohm_m_s": {"best conducting": {"300 K": [0.023, 0.23, 2.1, 15], "600 K": [0.013, 0.13, 1.3, 10], "900 K": [0.008, 0.08, 0.79, 6.8]}, "second": {"300 K": [0.016, 0.16, 1.4, 8.7], "600 K": [0.0085, 0.085, 0.82, 6.6], "900 K": [0.0055, 0.055, 0.54, 4.8]}, "third": {"300 K": [0.014, 0.14, 1.3, 7.5], "600 K": [0.0071, 0.071, 0.68, 5.2], "900 K": [0.0043, 0.043, 0.42, 3.6]}}, "fermi_level_above_the_conduction_band_bottom_eV": {"300 K": [-0.11, -0.05, 0.01, 0.11], "600 K": [-0.31, -0.19, -0.07, 0.06], "900 K": [-0.55, -0.37, -0.19, 0.0]}, "conductivity_mass_in_electron_masses": {"300 K": [1.6, 1.6, 1.7, 2.7], "600 K": [2.9, 3.0, 3.1, 3.9], "900 K": [4.7, 4.8, 4.8, 5.5]}, "seebeck_mass_in_electron_masses": {"300 K": [2.2, 2.2, 2.4, 3.6], "600 K": [3.2, 3.2, 3.2, 3.6], "900 K": [3.4, 3.4, 3.4, 3.4]}, "highest_power_factor_over_relaxation_time_1e10_W_per_m_K2_s": {"300 K": 10, "600 K": 20, "900 K": 22}, "doping_at_that_power_factor_per_cm3": {"300 K": 1e+21, "600 K": 1e+21, "900 K": 1e+21}, "seebeck_coefficient_at_that_power_factor_microvolt_per_K": {"300 K": -100, "600 K": -169, "900 K": -207}, "gap_of_these_bands_eV": 6.02}, "ground_state": {"method": "r²SCAN", "program": "dft", "energy_above_hull_meV_per_atom": 0, "magnetic_order": "none"}, "notes_on_the_results": {"notes": ["The bands are r²SCAN's, corrected by a fit to HSE06's own levels at 38 k-points. Near the edges the fit misses a point that is left out of it by about 6 meV, on average.", "The bands have a gap of 6.02 eV, against a gap of 4.89 eV in r²SCAN with spin–orbit coupling.", "Within 0.3 eV of their bottom, the conduction bands have minima at the zone-boundary point k = (0.5, 0.5, −0.5) (one valley), at Γ (one valley), at the zone-boundary point k = (0.5, 0.5, −0.5) (one valley, 0.08 eV higher), at the zone-boundary point k = (0.5, 0, 0) (one valley, 0.13 eV higher) and further off at other points. Here k is in the reciprocal axes of the conventional cell. Near the valence band's top the fit misses one of HSE06's own levels by 35 meV. Valleys with a barrier of under 15 meV between them count as one.", "The highest power factor is sought among the dopings of 10¹⁷ to 10²¹ per cm³ that give the coefficient the carriers' own sign, and leave the Fermi level within 0.5 eV of the gap. At 300 and 900 K it is still rising at one of those limits."]}, "run_times": {"this_property": ["r²SCAN+SOC single point with band energies, 5 runs (20 atoms, 36 k-points): from 14 s (bands at 8 k-points) to 50 s (bands at 66 k-points) on 16 vCPUs (AMD EPYC), summing to 3.0 min.", "Gaussian-process model of a hybrid's correction to the bands, 3 runs: 2 to 3 s each on 4 vCPUs (AMD EPYC), summing to 7 s.", "HSE06+SOC single point with band energies, 3 runs (20 atoms, 18 k-points, light settings): from 92 s (bands at 9 k-points) to 99 s (bands at 12 k-points) on 16 vCPUs (AMD EPYC), summing to 4.8 min.", "BoltzTraP2, band interpolation and Boltzmann transport (20 atoms, 22 bands, 175 irreducible k-points): 5 s on 4 vCPUs (AMD EPYC).", "BoltzTraP2, band interpolation and search for valleys (20 atoms, 22 bands, 175 irreducible k-points): 3 s on 4 vCPUs (AMD EPYC).", "Together these used 2.1 vCPU-hours."]}}